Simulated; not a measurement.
{"title": "A matched pair for the selective deposition of HfO₂: HfCp₂Me₂, with no inhibitor, on oxidised Ru and on SiO₂", "precursor": "HfCp₂Me₂ [bis(cyclopentadienyl)dimethylhafnium]", "series": ["Selective deposition: HfCp₂Me₂ [bis(cyclopentadienyl)dimethylhafnium], with no inhibitor, on two surfaces. The first is each member in turn, and the second is amorphous SiO₂ with 4.1 OH per nm²", "Selective deposition: each precursor, with no inhibitor, on two surfaces. The first is a disordered RuO₂ layer on Ru(0001), with 3.8 OH per nm² (a model of ruthenium's native oxide), and the second is amorphous SiO₂ with 4.1 OH per nm²"], "method": "Plane-wave PAW DFT, on periodic slabs. Learned potentials quenched any glass and proposed the poses and paths, and r²SCAN+rVV10 refined the lowest, so it gives the structures, bond lengths and charges. The other functionals' energies are single points on those structures, with hybrids only where the slab has a gap. A lower pose or path may exist, and only a few sorts of first reaction were searched.", "known_errors": "Such calculations failed our test of whether they predict a measured selectivity. A kinetic rule, which we fixed beforehand, turned their energies into a call of growth on one surface, on the other, or with no selectivity. It was right for 22 of 50 published cases (44%), where always saying “no selectivity” is right for 25. Of the 25 selective cases it got 6 and had 3 backwards, and it called 9 of the other 25 selective. Where all the functionals agreed it was right for 19 of 38. On 24 further cases it got 11, as does that same guess. This tests the slabs, the energies and that rule together, and says nothing of any one energy's accuracy. The simpler comparisons of rates that are given here weren't tested themselves, and neither they nor the methods' agreement should be read as a forecast of whether or where a film grows. Each surface is one small, ideal patch, which is taken to stay as it is. A rate is that of the most reactive site that was found, however scarce, so a face with few such sites can seem as reactive as one with many. Steps, grain boundaries, dirt, later reactions, the precursor's decomposition in the gas and the growth of nuclei are left out, so a ratio of first steps' rates isn't a film's selectivity. This method's transition states missed our check against measurements: r²SCAN+rVV10 put 18 of 19, mostly of small molecules on silicon and metals, lower against the gas than experiments do, and was off by 0.38 eV on average (76% of their mean size, or 3.7 decades in a rate at 250 °C), and rev-vdW-DF2 by 0.30 eV (59%). A second check judged r²SCAN+rVV10's mean errors by pass marks that we fixed beforehand. Its measurements are mostly of small molecules, and its desorptions mostly of weakly bound ones, near 200 K. The 55 free-energy barriers to desorption from metals were 22% off, mostly too high, which passes, but is no better than guessing one value for all (rev-vdW-DF2 was 30% off, mostly too low, and misses). Without Au and Ag r²SCAN+rVV10's error is 32%, which would miss. The 31 on bare oxides and graphite were 18% off, which passes (rev-vdW-DF2 was 29% off, and misses). The 20 prefactors of desorption were 1.5 decades off, mostly too high, which only just passes, but is no better than guessing one value for all. The 16 free-energy barriers to a first reaction on metals were 26% off, mostly too low, which misses (rev-vdW-DF2 was 26% off, mostly too low, and misses). The 14 free-energy barriers to a layer's decomposition on metals were 51% off, mostly too high, which misses, and is no better than guessing one value for all (rev-vdW-DF2 was 50% off, and misses). The worst was four times too high, in a perfect layer that left its fragments no free site, and 3 more layers gave no value. The 10 chances that a precursor reacts at a collision were 4.2 decades off, too high in 8, which misses, and is no better than guessing one value for all (rev-vdW-DF2 was 4.0 decades off, too high in 8, and misses). About half of those references are our estimates from the dose that saturates a face, whereas the calculation is for its best site. The 12 chances that H₂ or CH₄ reacts at a collision with a metal were 1.6 decades off, too high in 12, which passes (rev-vdW-DF2 was 1.0 decades off, too high in 10, and passes). The 43 full layers' densities were 27% off, which misses. On metals the outcome was right for 42 of 43 molecules that react on heating, and 18 of 27 that leave whole, which misses. Another 5 of its slowest cases hadn't ended. No rate was checked for a precursor of Mo, Ru or Hf, on a native oxide, or for any precursor on a layer. The SiO₂ slab isn't in its lowest form. The values here count from the slab as it was prepared, unless they say otherwise.", "definitions": "Energies are electronic ones, in eV, with no zero-point term. A binding energy, a top and a reaction energy count from the surface and the molecule apart, and are negative where they lie lower. A reaction's top is its highest saddle, or what stands in for one, and its products may lie higher still. Its barrier is that top above the whole molecule's bound state, as it's given. No barrier was searched between that state and the gas or a path's start, so the desorption barrier is taken as the binding's size. A reaction's values are those of the site where its path was followed, and its product may lie lower at another. A table of the fastest reaction's rates takes each method's own fastest at each temperature. A star marks what is bound to the surface, and ·H a molecule or ligand that has taken up a hydrogen.", "rates": {"about": "Rates are by transition-state theory, from each named method's energies on r²SCAN+rVV10's structures, with a value for each temperature. The spread is the range of the methods' logarithms. rev-vdW-DF2 and optB88-vdW are close kin, so their agreement shows little. Gases are ideal, with their translation, rigid rotation, symmetry number and spin. Calculated vibrations are r²SCAN+rVV10's harmonic ones, of the whole molecule and of the surface's light atoms that it engages. A small imaginary one counts as real, and any under 50 cm⁻¹ is raised to that. Estimated vibrations come from a rule of ours, which turns a gas's rigid motions into soft vibrations and is fitted to calculated ones, so their prefactors are only typical ones. On 919 calculated states, most of them outside that fit, it misses the free energy's thermal part by 12% on average (about 13-fold in a rate at 280 °C), and by far more with bulky ligands, so it's shifted to match a like calculated state where there is one. Every site is taken to cover 0.2 nm², to match the calculated one, to ignore its neighbours and to trap each molecule that strikes it while it's empty. Desorption follows from that by detailed balance. “At once” marks a constant over kT/h, about 10¹³ s⁻¹, where this theory fails and no spread is given. A reaction's rate is how fast an unreacted site is converted for good, if that were its only reaction. A product can fall back until its by-product leaves, or until a further step uses it up, which is assumed to take a second. Only the time that a site spends unreacted is counted, so a rate can exceed that step's. The rate includes the wait for a molecule, so it can't exceed the collisions, and methods that all reach that limit may still differ on the barrier. Tunnelling, other conformers and a weakly bound molecule's free gliding are left out, so the spread isn't the whole error. These are single steps on an ideal face, and not rates of growth.", "celsius": [150, 250, 350], "pressures_Pa": {"precursor": 10}}, "surfaces": {"oxidised Ru": {"is": "a disordered RuO₂ layer on Ru(0001), with 3.8 OH per nm² (a model of ruthenium's native oxide)", "note": "This is one patch of 1.6 nm², whose sites differ from each other and from other patches', and it has many forms of much the same energy. Its thickness and oxygen content were set, and not calculated. In r²SCAN+rVV10 some of its Ru have weak moments, which weren't checked against a measurement.", "work_function_eV": {"r²SCAN+rVV10": 5.54}}, "SiO₂": {"is": "amorphous SiO₂ with 4.1 OH per nm²", "note": "This is one patch of 1.5 nm² of one glass, whose sites differ from each other and from other patches'. It has strained small rings, and hollows about 5 Å deep.", "slab's_band_edges_from_the_vacuum_eV": {"r²SCAN+rVV10": {"highest_filled": -8.15, "lowest_empty": -1.93}, "HSE06-D3(BJ)": {"highest_filled": -9.09, "lowest_empty": -1.75}}}}, "precursor_on_the_clean_surfaces": {"oxidised Ru": {"cell": "1.57 nm², 132 atoms before the gas, 1×1 k-points and 540 eV", "doubts": ["Some of these results are doubtful; see the notes after them."], "whole_molecule": {"held_by": "1 bond between its C and the face's Ru", "shortest_distances_Å": {"its C to the face's Ru": 2.11}, "its_most_stretched_bond": "Hf–C, by 9%", "bader_charge_of_the_bound_molecule_e": 0.54, "binding_energy_eV": {"r²SCAN+rVV10": -1.7, "rev-vdW-DF2": -1.3, "optB88-vdW": -1.61, "spread": "0.40 eV (24%)"}, "vibrations": "calculated", "desorption": {"log10_prefactor_per_second_at_250_C": 19.2, "log10_rate_constant_per_second": {"r²SCAN+rVV10": [0.6, 4.2, 6.6], "rev-vdW-DF2": [5.4, 8.0, 9.8], "optB88-vdW": [1.8, 5.1, 7.4], "spread": [4.8, 3.8, 3.2]}}}, "fastest_reaction_by_r²SCAN+rVV10_at_250_C": {"equation": "HfCp₂Me₂ → Hf(C₅H₅)₂Me* + Me*", "doubts": ["Some of these results are doubtful; see the notes after them."], "sort": "scission of its Hf–Me bond", "lengths_at_its_top_Å": {"Hf–C, parting": 2.43}, "bader_charge_of_the_gas's_atoms_at_its_end_e": 0.71, "barrier_eV": {"r²SCAN+rVV10": 0.2, "rev-vdW-DF2": 0.22, "optB88-vdW": 0.26, "spread": "0.06 eV (30%)"}, "top_eV": {"r²SCAN+rVV10": -1.5, "rev-vdW-DF2": -1.08, "optB88-vdW": -1.35, "spread": "0.42 eV (28%)"}, "reaction_energy_eV": {"r²SCAN+rVV10": -2.56, "rev-vdW-DF2": -2.1, "optB88-vdW": -2.4, "spread": "0.46 eV (18%)"}, "vibrations": "calculated and estimated", "notes_on_the_results": {"doubts": ["Another proposed path, which might be lower, came to nothing in DFT.", "Its saddle is very loose, or another motion's."]}}, "log10_rate_of_the_fastest_reaction_per_site_per_second": {"r²SCAN+rVV10": [4.1, 4.1, 4.1], "rev-vdW-DF2": [4.1, 4.1, 4.0], "optB88-vdW": [4.1, 4.1, 4.1], "spread": [0.0, 0.0, 0.1]}, "other_reactions": [{"equation": "HfCp₂Me₂ → HfC₁₁H₁₃* + CH₃*", "no_result": "DFT followed it, but its top, its product or its rate was unsound, so its values are left out. As calculated it wasn't clearly faster than those that are given, though it might be."}, {"equation": "O–H* + HfCp₂Me₂ → O–Hf(C₅H₅)Me₂* + CpH", "doubts": ["Some of these results are doubtful; see the notes after them."], "r²SCAN+rVV10": {"top_eV": -0.73, "reaction_energy_with_the_by_product_in_the_gas_eV": -0.92}, "notes_on_the_results": {"doubts": ["One of its bonds parts where no saddle was located, so its saddle is that of another stage."]}}], "notes_on_the_results": {"doubts": ["The search for poses also met a reacted state (HfCp₂Me₂ → HfC₁₁H₁₃* + CH₃*) at about -2.8 eV in r²SCAN+rVV10, below the bound molecule and every product on the surface that is given. No path to it is given, so the molecule may be held more firmly than these values and rates suggest."]}}, "SiO₂": {"cell": "1.45 nm², 101 atoms before the gas, 1×1 k-points and 540 eV", "whole_molecule": {"held_by": "no bond or hydrogen bond, going by distances", "shortest_distances_Å": {"its C to the face's H": 2.1}, "bader_charge_of_the_bound_molecule_e": 0.06, "binding_energy_eV": {"r²SCAN+rVV10": -1.2, "rev-vdW-DF2": -1.09, "optB88-vdW": -1.44, "HSE06-D3(BJ)": -1.35, "ωB97M-V": -1.3, "spread": "0.35 eV (29%)"}, "vibrations": "calculated", "desorption": {"log10_prefactor_per_second_at_250_C": 18.1, "log10_rate_constant_per_second": {"r²SCAN+rVV10": [5.3, 7.8, 9.4], "rev-vdW-DF2": [6.6, 8.9, 10.3], "optB88-vdW": [2.4, 5.5, 7.5], "HSE06-D3(BJ)": [3.4, 6.3, 8.2], "ωB97M-V": [4.1, 6.8, 8.6], "spread": [4.2, 3.4, 2.8]}}}, "fastest_reaction_by_r²SCAN+rVV10_at_250_C": {"equation": "O–H* + HfCp₂Me₂ → O–Hf(C₅H₅)₂Me* + CH₄", "doubts": ["Some of these results are doubtful; see the notes after them."], "sort": "exchange of its Me with the face's O–H", "lengths_at_its_top_Å": {"O–H, parting": 1.31, "Hf–C, parting": 2.43, "H–C, forming": 1.32, "Hf–O, forming": 3.58}, "barrier_eV": {"r²SCAN+rVV10": 0.46, "rev-vdW-DF2": 0.36, "optB88-vdW": 0.38, "HSE06-D3(BJ)": 0.51, "ωB97M-V": 0.64, "spread": "0.28 eV (61%)"}, "top_eV": {"r²SCAN+rVV10": -0.74, "rev-vdW-DF2": -0.72, "optB88-vdW": -1.05, "HSE06-D3(BJ)": -0.84, "ωB97M-V": -0.66, "spread": "0.39 eV (53%)"}, "reaction_energy_with_the_by_product_in_the_gas_eV": {"r²SCAN+rVV10": -2.51, "rev-vdW-DF2": -2.42, "optB88-vdW": -2.74, "HSE06-D3(BJ)": -2.58, "ωB97M-V": -2.59, "spread": "0.32 eV (13%)"}, "desorption_barrier_of_the_by_product_eV": {"r²SCAN+rVV10": 0.16, "rev-vdW-DF2": 0.15, "optB88-vdW": 0.22, "HSE06-D3(BJ)": 0.18, "ωB97M-V": 0.18, "spread": "0.07 eV (44%)"}, "vibrations": "calculated", "log10_prefactor_per_second_at_250_C": 12.4, "notes_on_the_results": {"doubts": ["Another proposed path, which might be lower, came to nothing in DFT."]}}, "log10_rate_of_the_fastest_reaction_per_site_per_second": {"r²SCAN+rVV10": [4.1, 4.1, 3.7], "rev-vdW-DF2": [4.1, 4.0, 3.7], "optB88-vdW": [4.1, 4.1, 4.1], "HSE06-D3(BJ)": [4.1, 4.1, 4.0], "ωB97M-V": [4.1, 3.9, 3.3], "spread": [0.0, 0.2, 0.8]}, "other_reactions": [{"equation": "O–H* + HfCp₂Me₂ → O–Hf(C₅H₅)Me₂* + CpH", "doubts": ["Some of these results are doubtful; see the notes after them."], "r²SCAN+rVV10": {"top_eV": 0.36, "reaction_energy_with_the_by_product_in_the_gas_eV": -0.49}, "notes_on_the_results": {"doubts": ["Its saddle is very loose, or another motion's."]}}]}}, "comparison": {"about": "These are calculated steps on ideal slabs, and no forecast of whether or where a film grows, even where the methods agree. A rule that we built on such steps called 22 of 50 published cases of selective deposition rightly (44%), where always saying “no selectivity” gets 25. What follows comes from the same states as the rates above. The precursor's uptake is how often an empty site gains it for at least a second. Where the bound molecule stays that long, every collision is assumed to count, less any that a calculated saddle before that state turns back. Otherwise it's the collisions times the chance of its likeliest reaction that leaves its central atom there. It has a range where a product can fall back or carry that atom off, or where the whole molecule, if it ignored its neighbours, would fill most sites but leaves within a second, as the further step that uses that state up takes a second or no time. Where r²SCAN+rVV10 has a by-product leave within that second, its calculated exit is the further step, and gives no range.", "log10_of_the_precursor's_uptake_on_oxidised Ru_over_that_on_SiO₂": {"r²SCAN+rVV10": [0.0, 0.0, 0.3], "rev-vdW-DF2": [0.0, 0.1, 0.4], "optB88-vdW": [0.0, 0.0, 0.0], "spread": [0.0, 0.1, 0.4]}, "at_250_C": "By r²SCAN+rVV10, on oxidised Ru the precursor is taken up by reacting (HfCp₂Me₂ → Hf(C₅H₅)₂Me* + Me*), at about 10^4 s⁻¹. On SiO₂ the precursor is taken up by reacting (O–H* + HfCp₂Me₂ → O–Hf(C₅H₅)₂Me* + CH₄), at about 10^4 s⁻¹. Its calculated uptake is within tenfold on the two by all 3 methods. It's over 1 s⁻¹ on both by all 3 methods."}, "run_times": {"about": "Measured hours of all the calculations that this pair draws on, most of which other records share. A card is a GPU.", "programs": ["dft", "dft", "PET-MAD-S 1.6.0", "PET-OMat-S 1.0.0", "dft-python", "dft-python", "simple-dftd3 1.7"], "r²SCAN+rVV10": {"core_hours": 3420.7, "card_hours": 0.45}, "rev-vdW-DF2": {"core_hours": 85.98}, "optB88-vdW": {"core_hours": 79.58}, "HSE06-D3(BJ)": {"core_hours": 0.16, "card_hours": 0.07}, "ωB97M-V": {"core_hours": 0.46, "card_hours": 0.15}, "searches, and other runs": {"core_hours": 1157.16, "card_hours": 0.08}}}